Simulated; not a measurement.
{"formula": "RbAuI2Br6", "space_group": "P-1", "property": "electric field gradients and quadrupole couplings", "method": {"name": "r²SCAN+rVV10", "program": "dft", "known_error": "These runs use's own PAW data, which differ from the ground state's."}, "notes": ["The gradients are for atoms at rest. Vzz is the tensor's principal value of largest size. A coupling is the size of eQVzz/h, for the isotope's tabulated quadrupole moment Q (Stone, IAEA, INDC(NDS)-0833, 2021). A site's number counts its element's sites in the structure's order.", "Spin–orbit coupling is left out, which can move the gradients at and beside Au and I. In our tests it moved some heavy elements' by next to nothing, and Bi's in Bi₂Se₃ by over half."], "caution": "Some of these results are doubtful; see the notes after them.", "values": {"sites": {"Rb": {"Vzz_1e21_V_per_m2": 3.0, "asymmetry": 0.92, "isotope": "87Rb", "quadrupole_coupling_size_MHz": 9.69, "highest_NQR_line_MHz": 5.49}, "Au": {"Vzz_1e21_V_per_m2": -6.41, "asymmetry": 0.45, "Vzz_axis": "towards a neighbouring Br", "isotope": "197Au", "quadrupole_coupling_size_MHz": 84.8, "highest_NQR_line_MHz": 43.8}, "I": {"Vzz_1e21_V_per_m2": 166, "asymmetry": 0.04, "isotope": "127I", "quadrupole_coupling_size_MHz": 2758, "highest_NQR_line_MHz": 827}, "Br1": {"Vzz_1e21_V_per_m2": 49.5, "asymmetry": 0.88, "isotope": "79Br", "quadrupole_coupling_size_MHz": 370, "highest_NQR_line_MHz": 207}, "Br2": {"Vzz_1e21_V_per_m2": 61.9, "asymmetry": 0.07, "isotope": "79Br", "quadrupole_coupling_size_MHz": 462, "highest_NQR_line_MHz": 231}, "Br3": {"Vzz_1e21_V_per_m2": 63.0, "asymmetry": 0.05, "isotope": "79Br", "quadrupole_coupling_size_MHz": 470, "highest_NQR_line_MHz": 235}}}, "structure": {"cell": {"a": 6.002, "b": 7.127, "c": 9.732, "alpha": 108.4, "beta": 95.73, "gamma": 106.96}, "sites": [["Rb", "1a", 0, 0, 0], ["Au", "1g", 0, 0.5, 0.5], ["I", "2i", 0.3038, 0.7316, 0.1666], ["Br", "2i", 0.207, 0.8201, 0.4559], ["Br", "2i", 0.2292, 0.3016, 0.3623], ["Br", "2i", 0.3795, 0.6906, 0.8997]], "relaxed_in": "r²SCAN+rVV10", "starting_structure": "a calculated one from the Alexandria database"}, "ground_state": {"method": "r²SCAN+rVV10", "program": "dft", "energy_above_hull_meV_per_atom": 55, "magnetic_order": "none"}, "notes_on_the_results": {"notes": ["By Löwdin's projections in the DFT code, Au's d orbitals hold 9.36 electrons, and dxy + dx²−y² − (dxz + dyz)/2 − dz² is +0.24, with z along the axis of Vzz. These counts move charge from anions to cations, so they compare only between sites with like neighbours, and to about 0.03 electron. A positive imbalance makes Vzz more positive, but uneven p orbitals, which aren't counted, often outweigh it.", "The gradient at Au is less sure than the known error says. Those of linear gold(I) were 11 to 38% too small, and those of square-planar gold(III) up to 1.9 mm/s off, most of all where the measured one is near zero.", "Where the asymmetry is near 1, Vzz's sign and axis say little.", "The remaining notes are on the crystal's structure and ground state.", "In our tests on compounds of Rh, Ir, Pd, Pt or Au with oxygen or a halogen, so narrow a gap in r²SCAN+rVV10 was typically 45 to 65% narrower than HSE06's, which may itself be too wide."]}, "run_times": {"this_property": ["r²SCAN+rVV10 single point with electric field gradients (10 atoms, 120 k-points): 25 s on 4 vCPUs (Intel Xeon).", "r²SCAN+rVV10 single point (10 atoms, 120 k-points): 28 s on 16 vCPUs (Intel Xeon).", "Together these used 9.1 vCPU-minutes."]}}